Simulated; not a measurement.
{"formula": "GeSbTe3", "space_group": "R-3", "property": "refractive index and optical absorption", "method": {"name": "r²SCAN with spin–orbit coupling, by independent particles, with the shift that would give HSE06's gap without the coupling, and without excitons, local fields or phonons", "program": "dft", "known_error": "In our tests it missed 15 measured gaps of compounds of Tl, Pb or Bi by 0.4 eV on average, mostly too low, and eight refractive indices were 4% too high."}, "notes": ["Each transition is smeared by 0.1 eV, which limits how well an onset is placed.", "Local fields would lower the index and the absorption most for light polarised perpendicular to its layers. In our tests on four layered semiconductors, that index less the one within the layers was 0.2 to 0.6 too high, so a large birefringence may be half the real one, and a small one many times too small or of the wrong sign.", "The remaining notes are on the crystal's structure and ground state.", "The ground state's two gaps alone don't show whether spin–orbit coupling has inverted the bands.", "Without spin–orbit coupling, a narrow gap in r²SCAN+rVV10 of a compound of Sb, Te, Hg or Tl can be too wide as well as too narrow.", "With spin–orbit coupling a gap in r²SCAN+rVV10 is usually too narrow, unless the bands are inverted, so it needn't be nearer the real one than the gap without."], "values": {"refractive_index_at_long_wavelengths": 4.63, "electronic_permittivity": 21.4, "refractive_index_at_589_nm": 4.49, "refractive_index_at_589_nm_by_polarisation": {"across c": 4.52, "along c": 4.61}, "birefringence_at_long_wavelengths": 0.398, "birefringence_at_589_nm": 0.086, "abbe_number": null, "onset_of_direct_absorption_at_1_per_μm_eV": 0.38, "onset_above_band_gap_eV": 0.0, "onset_of_direct_absorption_at_10_per_μm_eV": 1.25, "direct_absorption_at_589_nm_per_μm": 57, "efficiency_of_an_ideal_solar_cell_0.5_μm_thick_by_direct_absorption_percent": 7.6}, "structure": {"cell": {"a": 7.269, "c": 21.449}, "sites": [["Ge", "6c", 0, 0, 0.056], ["Sb", "6c", 0, 0, 0.3337], ["Te", "18f", 0.0024, 0.3421, 0.9079]], "relaxed_in": "r²SCAN+rVV10", "starting_structure": "a guess, made by putting other elements into another crystal's structure, and relaxing or resizing it with learned potentials"}, "ground_state": {"method": "r²SCAN+rVV10", "program": "dft", "energy_above_hull_meV_per_atom": 0, "magnetic_order": "none"}, "notes_on_the_results": {"notes": ["Every transition is moved up by 0.17 eV, which without the coupling would make the least direct gap 0.55 eV, as in HSE06. The coupling narrows r²SCAN's least direct gap by 0.17 eV, to 0.21 eV, which the shift makes 0.38 eV. It narrows r²SCAN's band gap by 0.16 eV, and the same change turns the 0.54 eV in HSE06 into 0.38 eV.", "Up to 7 eV, the mean ε₂, smoothed, has peaks of 24 at 2.1 eV and 23 at 3.1 eV.", "Light of 589 nm lies above the direct gap, so the index there is the real part of a complex one, which we haven't tested and which can change fast with the wavelength. The mean index doesn't rise from 656 nm to 486, where it is 5.27 and 4.32, so it has no Abbe number.", "Sunlight (AM1.5G) offers 67.1 mA/cm² above the band gap of 0.38 eV, of which a film 500 nm thick on a mirror, with no reflection at its front, absorbs 59.0. With only the radiative loss of a perfect absorber with that gap, a film's efficiency would be 7.6%.", "Without the coupling, by the same functional and shift, absorption would reach 1 per μm at 0.88 eV, which is 0.34 eV above its band gap of 0.54 eV; at 589 nm the absorption would be 53 per μm and the index 4.80; a film's efficiency would be 13.8%.", "The onsets share the error of HSE06's gap. In our tests on 27 semiconductors to which it gave under 1 eV, HSE06 missed the measured gap by 0.2 eV on average.", "The remaining notes are on the crystal's structure and ground state.", "An estimate puts this formula's other structure higher. It rests on a stored DFT result in the DFT code's r²SCAN+D4, shifted by a fit to the scale of the DFT code's r²SCAN+rVV10. Only the shift depends on a structure that a learned potential relaxed."]}, "run_times": {"this_property": ["r²SCAN single point, 2 runs (10 atoms): 7 s (32 k-points) and 13 s (5×5×5 k-mesh) on 4 vCPUs (AMD EPYC).", "r²SCAN single point with band energies (10 atoms, 81 k-points, bands at 90 k-points): 9 s on 16 vCPUs (AMD EPYC).", "r²SCAN single point with band energies, 5 runs (10 atoms, 81 k-points): from 15 s (bands at 14 k-points) to 22 s (bands at 38 k-points) on 4 vCPUs (AMD EPYC), summing to 95 s.", "HSE06 single point with band energies (10 atoms, 4×4×4 k-mesh, bands at 1 k-point): 70 s on 16 vCPUs (AMD EPYC).", "r²SCAN+SOC single point with band energies (10 atoms, 4×4×4 k-mesh, with a search for the band edges): 4.1 min on 16 vCPUs (Intel Xeon).", "r²SCAN+SOC ground state and band symmetries (10 atoms, 4×4×4 k-mesh): 36 s on 16 vCPUs (AMD EPYC).", "r²SCAN+SOC single point with independent-particle optics (10 atoms, 4×4×4 k-mesh, 8×8×8 k-mesh for the optics, 114 empty bands): 11 min on 16 vCPUs (AMD EPYC).", "r²SCAN single point with independent-particle optics (10 atoms, 4×4×4 k-mesh, 8×8×8 k-mesh for the optics, 57 empty bands): 84 s on 16 vCPUs (AMD EPYC).", "r²SCAN single point with independent-particle optics (10 atoms, 100 k-points, 57 empty bands): 10 min on 4 vCPUs (AMD EPYC).", "Together these used 5.6 vCPU-hours."]}}